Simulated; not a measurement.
{"formula": "La4Sb2AsSe", "space_group": "P2/m", "property": "electric field gradients and quadrupole couplings", "method": {"name": "r²SCAN+rVV10", "program": "dft", "known_error": "In our tests on 74 crystals, 83 quadrupole couplings of various elements lay typically 10% from the measured ones, and within 25% four times in five, though small ones can be far off."}, "notes": ["The gradients are for atoms at rest. Vzz is the tensor's principal value of largest size. A coupling is the size of eQVzz/h, for the isotope's tabulated quadrupole moment Q (Stone, IAEA, INDC(NDS)-0833, 2021). A site's number counts its element's sites in the structure's order.", "Spin–orbit coupling is left out, which can move the gradients at and beside Sb. In our tests it moved some heavy elements' by next to nothing, and Bi's in Bi₂Se₃ by over half."], "caution": "Some of these results are doubtful; see the notes after them.", "values": {"sites": {"La1": {"Vzz_1e21_V_per_m2": 3.66, "asymmetry": 0.12, "isotope": "139La", "quadrupole_coupling_size_MHz": 18.2, "highest_NQR_line_MHz": 3.9}, "La2": {"Vzz_1e21_V_per_m2": -4.09, "asymmetry": 0.23, "isotope": "139La", "quadrupole_coupling_size_MHz": 20.4, "highest_NQR_line_MHz": 4.34}, "Sb1": {"Vzz_1e21_V_per_m2": 1.41, "asymmetry": 0.43, "isotope": "121Sb", "quadrupole_coupling_size_MHz": 18.6, "highest_NQR_line_MHz": 5.38}, "Sb2": {"Vzz_1e21_V_per_m2": 1.83, "asymmetry": 0.28, "isotope": "121Sb", "quadrupole_coupling_size_MHz": 24.1, "highest_NQR_line_MHz": 7.11}, "As": {"Vzz_1e21_V_per_m2": -1.08, "asymmetry": 0.92, "Vzz_axis": "at 57° to its shortest bond (to La)", "isotope": "75As", "quadrupole_coupling_size_MHz": 8.11, "highest_NQR_line_MHz": 4.59}, "Se": {"Vzz_1e21_V_per_m2": -1.66, "asymmetry": 0.83}}}, "structure": {"cell": {"a": 7.748, "b": 4.478, "c": 7.75, "beta": 109.38}, "sites": [["La", "2m", 0.2422, 0, 0.7372], ["La", "2n", 0.2491, 0.5, 0.26], ["Sb", "1a", 0, 0, 0], ["Sb", "1e", 0.5, 0.5, 0], ["As", "1f", 0, 0.5, 0.5], ["Se", "1g", 0.5, 0, 0.5]], "relaxed_in": "r²SCAN+rVV10", "starting_structure": "a calculated one from the Alexandria database"}, "ground_state": {"method": "r²SCAN+rVV10", "program": "dft", "energy_above_hull_meV_per_atom": 17, "magnetic_order": "none"}, "notes_on_the_results": {"notes": ["By Löwdin's projections, As's p orbital along the axis of Vzz holds 1.33 electrons, and the two across it 1.32 each on average. These counts move charge from anions to cations, so they compare only between sites with like neighbours, and to about 0.03 electron. In our tests an imbalance of under 0.2 electron followed the gradient poorly.", "At La1, La2, Sb1, Sb2 and Se, a coarser mesh of k-points may change the gradient by up to a quarter, or by 0.04 × 10²¹ V/m² where it is small.", "Where the asymmetry is near 1, Vzz's sign and axis say little."]}, "run_times": {"this_property": ["r²SCAN+rVV10 single point with electric field gradients, 2 runs (8 atoms): 25 s (686 k-points) and 42 s (1,458 k-points) on 16 vCPUs (AMD EPYC).", "r²SCAN+rVV10 single point (8 atoms, 336 k-points): 21 s on 16 vCPUs (AMD EPYC).", "Together these used 23 vCPU-minutes."]}}